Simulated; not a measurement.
{"formula": "CsOH", "space_group": "Pnma", "property": "point defect", "of": {"defect": "O vacancy"}, "method": {"name": "HSE06 supercell at one k-point, with the atoms held where r²SCAN left them after a search in PBEsol, and corrected for its size", "program": "VASP 6.6.1, with our DFT code for the band gap and the permittivities, and pydefect 0.10.1 for the correction", "known_error": "Seven anion vacancies' levels were 0.5 eV from measured ones on average."}, "notes": ["Charges from +2 to 0 were calculated, in a supercell of 60 atoms whose images lie 9.8 Å apart. There, at one mean-value k-point, away from Γ, VASP relaxed five defect structures with PBEsol, and then, with r²SCAN, the best at each charge that the defect held. A relaxation stops, often at its first step in the second functional, once it is predicted to gain under 4 meV more in the first or 8 meV in the second, and that gain is counted. One that runs out of steps may have up to 50 meV left. The size correction (after Kumagai and Oba) uses a static permittivity of 10.5 to 12.3 by axis.", "Only the nearest neighbours are listed, so longer bonds may be left out.", "The remaining notes are on the crystal's structure and ground state.", "The gap in r²SCAN is typically 20 to 30% too narrow, by our tests."], "caution": "Some of these results are doubtful; see the notes after them.", "values": {"host_band_gap_eV": 5.43, "stable_charges": [2, 0], "further_charges_may_be_stable": true, "transition_levels": [{"charges": "+2/0", "above_valence_band_eV": 2.94, "below_conduction_band_eV": 2.49}]}, "structure": {"cell": {"a": 4.502, "b": 4.332, "c": 11.414}, "sites": [["Cs", "4c", 0.2466, 0.25, 0.1117], ["O", "4c", 0.222, 0.25, 0.844], ["H", "4c", 0.377, 0.25, 0.7849]], "relaxed_in": "r²SCAN", "starting_structure": "a calculated one from the Materials Cloud three-dimensional crystals database, as copied in the data set Massive Atomic Diversity"}, "ground_state": {"method": "r²SCAN", "program": "our DFT code", "energy_above_hull_meV_per_atom": 0, "magnetic_order": "none"}, "notes_on_the_results": {"notes": ["VASP then ran HSE06 on three of the defect's structures and on the perfect cell, with the atoms held. Those are the states that were stable in r²SCAN or might become so, and the hybrid hasn't tested any other charge. The valence-band top is the perfect cell's highest level, moved by r²SCAN's step from its k-point to the true top, and the gap of 5.4 eV is HSE06's by our DFT code.", "As the Fermi level rises through the gap, the defect's charge goes from +2 to 0. (+2/0) lies 2.94 eV above the valence-band top and 2.49 eV below the conduction-band bottom. It takes more than one electron at once (negative U), and there the charge +1 lies 0.39 eV higher. No negative state was found to be stable in the gap.", "Counting from the valence-band top, the study from r²SCAN's energies, in the same gap, has (+2/0) at 2.89 eV.", "At a charge of +2, one H atom nearby moves 1.3 Å away from the site, and then has 1 O at 0.96 Å, while one other H atom moves 1.0 Å away from the site. At a charge of 0, one H atom nearby moves 1.1 Å, into the empty site, and then has 1 H at 2.02 Å.", "At a charge of +1, HSE06 leaves a force of 0.9 eV/Å, net of any in the perfect cell, on an atom of a localised state that misses being stable by 0.39 eV, so that state might gain up to some tenths of an eV by relaxing.", "No run was made at a negative charge, since the search stops where PBEsol shows no level of the defect's own for more electrons, so such a state isn't ruled out.", "HSE06 often makes so wide a gap too narrow, by a few tenths of an eV or, in the widest, by over 2 eV, so levels may lie further from one edge or both than is given, and one just inside the true gap may be missed."]}, "run_times": {"this_property": ["Our DFT code, r²SCAN single point (12 atoms, 48 k-points): 8 s on 4 vCPUs (Intel Xeon).", "Our DFT code, HSE06 single point with band energies (12 atoms, 24 k-points, bands at 1 k-point): 27 s on 16 vCPUs (AMD EPYC).", "Our DFT code, r²SCAN single point with band energies (12 atoms, 96 k-points, bands at 4 k-points): 14 s on 4 vCPUs (Intel Xeon).", "Our DFT code, r²SCAN DFPT Γ-point phonons, permittivity and Born charges with their ground state (12 atoms, 48 k-points, further k-points of its own for the field's response): 19 s on 16 vCPUs (AMD EPYC).", "pydefect, finite-size charge corrections, 8 runs: 2 to 3 s each on 4 vCPUs, summing to 20 s.", "Its runs, timed or not, include those on the perfect crystal, and the semilocal search for the defect's structures."]}}